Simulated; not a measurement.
{"formula": "C18H12N2O2", "space_group": "P-1", "property": "refractive index and optical absorption", "method": {"name": "r²SCAN+rVV10 by independent particles, moved to HSE06's gap, without excitons, local fields, phonons or spin–orbit coupling", "program": "dft", "known_error": "In our tests on three crystals of molecules or rare-gas atoms the refractive index was 6 to 9% too high, partly because their relaxed cells are denser than the measured ones."}, "notes": ["Local fields, which are strong in a molecule or a molecular ion, would lower the index most along its bonds, and can halve the birefringence, though they hardly changed a carbonate's.", "The onsets rest on HSE06's gap, which is too narrow in such crystals, and leave out excitons, which lower a real edge and so take back much of that error, or reverse it. In our two tests, that gap lay 0.3 and 0.4 eV above the measured edge of absorption.", "Coordinates of k are in the reciprocal axes of the conventional cell."], "caution": "The crystal's structure or ground state is in some doubt; see the notes after the results.", "values": {"refractive_index_at_long_wavelengths": 2.07, "electronic_permittivity": 4.46, "refractive_index_at_589_nm": 2.64, "refractive_index_at_589_nm_by_polarisation": {"at 27° from a": 1.6, "at 42° from b": 2.14, "at 36° from c": 4.06}, "birefringence_at_long_wavelengths": 1.024, "birefringence_at_589_nm": 2.461, "abbe_number": null, "onset_of_direct_absorption_at_1_per_μm_eV": 1.82, "onset_above_band_gap_eV": 0.01, "onset_of_direct_absorption_at_10_per_μm_eV": 2.02, "direct_absorption_at_589_nm_per_μm": 13, "efficiency_of_an_ideal_solar_cell_0.5_μm_thick_by_direct_absorption_percent": 17.5}, "structure": {"cell": {"a": 3.71, "b": 6.35, "c": 13.458, "alpha": 87.02, "beta": 86.87, "gamma": 87.42}, "sites": [["C", "2i", 0.0104, 0.1613, 0.3902], ["C", "2i", 0.0371, 0.4077, 0.2409], ["C", "2i", 0.0815, 0.9833, 0.4517], ["C", "2i", 0.1121, 0.2079, 0.2866], ["C", "2i", 0.1388, 0.4478, 0.1414], ["C", "2i", 0.2606, 0.7773, 0.455], ["C", "2i", 0.2907, 0.0504, 0.2304], ["C", "2i", 0.3142, 0.2909, 0.0861], ["C", "2i", 0.3895, 0.0925, 0.131], ["H", "2i", 0.0813, 0.6031, 0.1069], ["H", "2i", 0.0984, 0.468, 0.7173], ["H", "2i", 0.3093, 0.5565, 0.5775], ["H", "2i", 0.3535, 0.8969, 0.2661], ["H", "2i", 0.3958, 0.3245, 0.0085], ["H", "2i", 0.4674, 0.0287, 0.9114], ["O", "2i", 0.4426, 0.6776, 0.3919], ["N", "2i", 0.1884, 0.6974, 0.5526]], "relaxed_in": "r²SCAN+rVV10", "starting_structure": "a measured one from the Crystallography Open Database"}, "ground_state": {"method": "r²SCAN+rVV10", "program": "dft", "energy_above_hull_meV_per_atom": 193, "magnetic_order": "none"}, "notes_on_the_results": {"notes": ["Every transition is moved up by 0.51 eV, which makes the least direct gap 1.82 eV, as in HSE06. That is also its band gap, to within 0.02 eV.", "The transition across r²SCAN+rVV10's least direct gap, at the zone-boundary point k = (0.5, 0, 0.5), is weak: its Kane energy 2|p|²/m is 0.61 eV, as a mean over polarisations. The first transition at that point whose mean Kane energy is 1 eV or more lies 2.40 eV higher.", "Some polarisation reaches 1 per μm at 1.82 eV, but from 2.44 to 3.36 eV none does, and only at 3.59 eV do they all. The first polarisation lies at 38° from b and the last at 41° from b, 60° apart. In between, the strongest absorption falls back to 0.00 per μm, at 2.52 eV.", "Up to 9 eV, the mean ε₂, smoothed by 0.1 eV, has peaks of 7.0 at 2.3 eV, 4.2 at 4.0 eV, 3.7 at 4.8 eV and 4.8 at 6.0 eV.", "Light of 589 nm lies above the direct gap, so the index there is the real part of a complex one, which we haven't tested and which can change fast with the wavelength. The mean index doesn't rise from 656 nm to 486, where it is 2.63 and 1.28, so it has no Abbe number.", "The mean indices, the absorption, its onsets and the efficiency are from n and k averaged over the three principal polarisations, whose permittivities are the eigenvalues of the complex tensor. The electronic permittivity is the mean of those eigenvalues in the static limit, and so needn't be the mean index squared. At 589 nm the three polarisations have indices of 1.62, 2.27 and 4.02, and coefficients 4πk/λ of 0.65, 2.4 and 36 per μm. The principal polarisations aren't all linear here, so their indices differ from those of linear ones, which give the birefringence. The onsets that are given for single polarisations are for linear ones, which needn't be these. Where the polarisations differ much, a real film or powder can be far from their mean, depending on its grains' size and orientation.", "Sunlight (AM1.5G) offers 19.2 mA/cm² above the band gap of 1.81 eV, of which a film 500 nm thick on a mirror, with no reflection at its front, absorbs 12.6. With only the radiative loss of a perfect absorber with that gap, a film's efficiency would be 17.5%.", "At photon energies where a polarisation has a negative ε₁ and an ε₂ under 0.05, it reflects light and hardly absorbs it, so its k counts as zero in the absorption, the onsets and the efficiency. That holds for a uniform film, and for these smeared lines, which have no far tails. Lines with tails could absorb much of that light, and so could a film of very fine grains, unless all three ε₁ are negative. Counting that k would raise the efficiency from 17.5 to 23.0%.", "The remaining notes are on the crystal's structure and ground state.", "Its volume ends 6% smaller than in the measured structure from which it began. The calculation leaves out thermal and zero-point expansion.", "In our tests on crystals of molecules, so narrow a gap in r²SCAN+rVV10 was typically 25 to 40% narrower than HSE06's, which may itself be too narrow."]}, "run_times": {"this_property": ["HSE06 single point with band energies (34 atoms, 56 k-points, bands at 5 k-points): 30 s on 32 vCPUs (Intel Xeon).", "r²SCAN+rVV10 single point with independent-particle optics (34 atoms, 60 k-points, 15-point k-mesh for the optics, 133 bands, k·p interpolation between the k-points): 11 s on 16 vCPUs (AMD EPYC).", "r²SCAN+rVV10 single point with independent-particle optics (34 atoms, 60 k-points, 1 k-point for the optics, 41 empty bands): 22 s on 16 vCPUs (Intel Xeon).", "Together these used 25 vCPU-minutes."]}}